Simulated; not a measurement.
{"formula": "LuCrO3", "space_group": "Pnma", "property": "phonon spectrum", "method": {"name": "harmonic phonons by finite displacements in r²SCAN+U", "program": "The DFT code for the forces and phonopy 4.13 for the interpolation, with our own scripts for the force constants and sums", "known_error": "In our tests of r²SCAN on magnetic insulators, mostly with a U, the highest optical frequency at Γ, without any longitudinal shift, was typically 1% from the measured one and at worst 35% (17 crystals), and the entropy, which lacks the spins' part, up to 22% too low (4)."}, "notes": ["The force constants are from frozen waves at 8 distinct wavevectors, on a superlattice that is at least 10 Å across.", "The LO–TO splitting is from Born charges and ε∞ found by perturbation theory with PBEsol+U, on the crystal as relaxed in PBEsol+U, with a U of 2.8 eV on Cr, so the longitudinal modes and the highest frequency are less sure than the rest.", "The sums over the modes are given whether or not the crystal survives to each temperature, and leave out anharmonicity, thermal expansion and the spins' part.", "An instability between the calculated wavevectors could be missed, as could a weak one to a uniform strain.", "The Debye temperature is that of a Debye spectrum with the same mean frequency, and can lie far from the usual one, which rests on the sound waves.", "The dispersion's lines are in the reciprocal axes of the conventional cell, and run from Γ up to the wave that doubles the primitive cell. A point with * is interpolated, which is least sure for the lowest branches, and can make a real mode imaginary. At ζ = 0 the longitudinal modes have their shift for that direction.", "Wavevectors q are in the reciprocal axes of the conventional cell.", "The remaining notes are on the crystal's structure and ground state.", "In our tests on oxides, the gap in r²SCAN with a U missed measured ones by 0.5 eV on average, and was about as often too wide as too narrow.", "r²SCAN+U can choose the wrong magnetic order, or give one to a crystal that really has none."], "structure": {"cell": {"a": 5.502, "b": 7.485, "c": 5.167}, "sites": [["Lu", "4c", 0.0716, 0.25, 0.479], ["Cr", "4a", 0, 0, 0], ["O", "4c", 0.4566, 0.25, 0.6185], ["O", "8d", 0.1952, 0.5597, 0.6893]], "relaxed_in": "r²SCAN+U (U = 1 eV on Cr)", "starting_structure": "a calculated one from the Materials Project"}, "values": {"has_imaginary_modes": false, "highest_frequency_cm-1": 704, "optical_frequencies_at_gamma_cm-1": [79, 107, 112, 117, 118, 130, 133, 135, 162, 163, 182, 182, 207, 211, 255, 260, 285, 288, 293, 322, 323, 334, 336, 343, 348, 352, 369, 374, 375, 382, 389, 412, 412, 433, 445, 450, 461, 487, 490, 505, 507, 515, 531, 536, 548, 554, 555, 559, 561, 564, 565, 576, 578, 581, 666, 689, 701], "frequencies_at_zone_boundary_cm-1": {"q = (0, 1/2, 0)": [66, 66, 78, 78, 98, 98, 109, 109, 133, 133, 147, 147, 177, 177, 204, 204, 247, 247, 272, 272, 289, 289, 308, 308, 329, 329, 347, 347, 372, 372, 373, 373, 396, 396, 410, 410, 431, 431, 466, 466, 505, 505, 507, 507, 540, 540, 546, 546, 550, 550, 557, 557, 572, 572, 572, 572, 685, 685, 698, 698], "q = (1/2, 1/2, 0)": [80, 80, 80, 80, 106, 106, 106, 106, 138, 138, 138, 138, 223, 223, 223, 223, 264, 264, 264, 264, 286, 286, 286, 286, 310, 310, 310, 310, 377, 377, 377, 377, 401, 401, 401, 401, 459, 459, 459, 459, 492, 492, 492, 492, 557, 557, 557, 557, 562, 562, 562, 562, 570, 570, 570, 570, 702, 702, 702, 702], "q = (0, 0, 1/2)": [83, 83, 95, 95, 101, 101, 102, 102, 122, 122, 145, 145, 185, 185, 242, 242, 258, 258, 258, 258, 268, 268, 300, 300, 331, 331, 332, 332, 348, 348, 366, 366, 406, 406, 422, 422, 436, 436, 469, 469, 475, 475, 506, 506, 542, 542, 542, 542, 559, 559, 562, 562, 574, 574, 594, 594, 694, 694, 696, 696], "q = (1/2, 0, 0)": [86, 86, 91, 91, 107, 107, 113, 113, 127, 127, 138, 138, 174, 174, 244, 244, 244, 244, 268, 268, 289, 289, 300, 300, 310, 310, 328, 328, 359, 359, 371, 371, 397, 397, 429, 429, 431, 431, 474, 474, 485, 485, 498, 498, 548, 548, 557, 557, 560, 560, 563, 563, 569, 569, 578, 578, 692, 692, 702, 702], "q = (1/2, 0, 1/2)": [87, 87, 88, 88, 98, 98, 101, 101, 125, 125, 166, 166, 195, 195, 224, 224, 246, 246, 254, 254, 265, 265, 292, 292, 304, 304, 336, 336, 363, 363, 392, 392, 402, 402, 430, 430, 445, 445, 460, 460, 479, 479, 492, 492, 531, 531, 549, 549, 558, 558, 560, 560, 565, 565, 600, 600, 675, 675, 687, 687], "q = (1/2, 1/2, 1/2)": [88, 88, 88, 88, 99, 99, 99, 99, 141, 141, 141, 141, 233, 233, 233, 233, 244, 244, 244, 244, 270, 270, 270, 270, 319, 319, 319, 319, 379, 379, 379, 379, 416, 416, 416, 416, 452, 452, 452, 452, 486, 486, 486, 486, 540, 540, 540, 540, 565, 565, 565, 565, 579, 579, 579, 579, 687, 687, 687, 687], "q = (0, 1/2, 1/2)": [92, 92, 94, 94, 107, 107, 109, 109, 117, 117, 129, 129, 220, 220, 227, 227, 261, 261, 263, 263, 278, 278, 285, 285, 307, 307, 338, 338, 359, 359, 362, 362, 407, 407, 407, 407, 445, 445, 465, 465, 489, 489, 499, 499, 540, 540, 549, 549, 559, 559, 562, 562, 570, 570, 598, 598, 696, 696, 702, 702]}, "dispersion_cm-1": {"(ζ, 0, 0)": {"ζ = 0": [0, 0, 0, 79, 107, 112, 118, 118, 130, 133, 135, 162, 163, 182, 182, 207, 230, 255, 260, 285, 291, 293, 322, 323, 334, 336, 343, 348, 352, 369, 374, 375, 384, 389, 412, 433, 445, 450, 452, 461, 487, 490, 507, 515, 531, 535, 536, 548, 554, 559, 561, 564, 565, 574, 576, 581, 666, 689, 701, 701], "ζ = 1/4*": [54, 55, 84, 90, 108, 110, 113, 117, 117, 133, 133, 152, 164, 190, 202, 229, 231, 242, 263, 271, 294, 300, 316, 317, 318, 320, 340, 341, 352, 366, 373, 377, 389, 391, 419, 430, 432, 441, 465, 475, 485, 487, 504, 506, 540, 542, 543, 552, 554, 557, 564, 569, 571, 571, 575, 579, 673, 695, 702, 703], "ζ = 1/2": [86, 86, 91, 91, 107, 107, 113, 113, 127, 127, 138, 138, 174, 174, 244, 244, 244, 244, 268, 268, 289, 289, 300, 300, 310, 310, 328, 328, 359, 359, 371, 371, 397, 397, 429, 429, 431, 431, 474, 474, 485, 485, 498, 498, 548, 548, 557, 557, 560, 560, 563, 563, 569, 569, 578, 578, 692, 692, 702, 702]}, "(0, ζ, 0)": {"ζ = 0": [0, 0, 0, 79, 107, 112, 117, 118, 130, 133, 135, 163, 182, 182, 198, 211, 214, 255, 260, 285, 288, 293, 322, 323, 334, 336, 343, 352, 367, 372, 374, 375, 382, 389, 412, 412, 433, 445, 450, 487, 490, 503, 505, 507, 515, 531, 536, 548, 555, 559, 561, 564, 565, 576, 578, 581, 666, 679, 689, 701], "ζ = 1/4*": [35, 42, 65, 82, 103, 104, 107, 115, 131, 136, 138, 157, 179, 180, 201, 209, 222, 261, 271, 278, 280, 290, 303, 324, 330, 340, 344, 351, 368, 370, 375, 378, 382, 396, 408, 419, 426, 443, 452, 478, 499, 505, 505, 513, 521, 534, 544, 548, 550, 554, 564, 564, 566, 571, 575, 577, 675, 683, 692, 701], "ζ = 1/2": [66, 66, 78, 78, 98, 98, 109, 109, 133, 133, 147, 147, 177, 177, 204, 204, 247, 247, 272, 272, 289, 289, 308, 308, 329, 329, 347, 347, 372, 372, 373, 373, 396, 396, 410, 410, 431, 431, 466, 466, 505, 505, 507, 507, 540, 540, 546, 546, 550, 550, 557, 557, 572, 572, 572, 572, 685, 685, 698, 698]}, "(0, 0, ζ)": {"ζ = 0": [0, 0, 0, 79, 107, 112, 117, 118, 130, 133, 135, 162, 163, 182, 207, 211, 220, 255, 260, 285, 288, 293, 322, 323, 334, 343, 348, 352, 355, 369, 374, 377, 382, 389, 412, 412, 443, 445, 450, 461, 490, 505, 507, 515, 531, 536, 544, 551, 554, 555, 559, 561, 564, 565, 576, 578, 666, 689, 691, 701], "ζ = 1/4*": [48, 57, 89, 93, 95, 113, 113, 115, 119, 124, 130, 157, 166, 209, 221, 225, 225, 225, 264, 269, 286, 307, 311, 312, 324, 331, 341, 346, 356, 363, 367, 373, 392, 398, 412, 419, 435, 450, 454, 455, 487, 499, 502, 508, 535, 540, 540, 549, 554, 559, 563, 564, 565, 569, 583, 591, 677, 691, 693, 703], "ζ = 1/2": [83, 83, 95, 95, 101, 101, 102, 102, 122, 122, 145, 145, 185, 185, 242, 242, 258, 258, 258, 258, 268, 268, 300, 300, 331, 331, 332, 332, 348, 348, 366, 366, 406, 406, 422, 422, 436, 436, 469, 469, 475, 475, 506, 506, 542, 542, 542, 542, 559, 559, 562, 562, 574, 574, 594, 594, 694, 694, 696, 696]}}, "density_of_states": {"bin_width_cm-1": 40, "percent_of_modes": [0, 2, 11, 6, 2, 5, 8, 8, 5, 8, 6, 5, 6, 9, 11, 0, 0, 6]}, "mean_frequency_cm-1": 367, "mean_frequency_by_element_cm-1": {"Lu": 131, "Cr": 332, "O": 457}, "debye_temperature_of_the_mean_frequency_K": 704, "widest_gap_cm-1": 66, "branch_groups": [{"branches": 56, "range_cm-1": [0, 600], "kinetic_energy_percent": {"O": 58, "Lu": 21, "Cr": 21}}, {"branches": 4, "range_cm-1": [666, 704], "kinetic_energy_percent": {"O": 93}}], "zero_point_energy_meV_per_atom": 68.2, "vibrational_free_energy_meV_per_atom": {"50 K": 68, "100 K": 67, "200 K": 58, "298 K": 43, "600 K": -40, "1000 K": -205}, "vibrational_entropy_J_per_K_mol_atoms": {"50 K": 1.2, "100 K": 4.4, "200 K": 11.7, "298 K": 18.4, "600 K": 33.3, "1000 K": 45.4}, "isochoric_heat_capacity_J_per_K_mol_atoms": {"50 K": 2.7, "100 K": 7.0, "200 K": 14.6, "298 K": 18.8, "600 K": 23.1, "1000 K": 24.2}, "isochoric_specific_heat_at_298_K_J_per_g_K": 0.343, "mean_on_site_force_constant_N_per_m": {"Lu": 236, "Cr": 381, "O": 217}, "rms_displacement_along_one_axis_at_298_K_Å": {"Lu": 0.062, "Cr": 0.052, "O": 0.07}, "rms_displacement_along_one_axis_at_0_K_Å": {"Lu": 0.03, "Cr": 0.034, "O": 0.052}, "rms_displacement_by_axis_at_298_K_Å": {"Lu": {"a": 0.056, "b": 0.067, "c": 0.063}, "Cr": {"a": 0.052, "b": 0.052, "c": 0.053}, "O": {"a": 0.068, "b": 0.073, "c": 0.07}}}, "ground_state": {"method": "r²SCAN+U", "program": "dft", "energy_above_hull_meV_per_atom": 0, "magnetic_order": "antiferromagnetic"}, "notes_on_the_results": {"notes": ["The optical frequencies at Γ are without the shift of the longitudinal modes, which takes none above the highest.", "The zone's boundary is listed only where a wave doubles the cell. The softest mode there has 73% of its kinetic energy on Lu, 14% on O and 13% on Cr, and moves the atoms mostly along c. Lu moves furthest.", "The forces are those of its calculated antiferromagnetic order at 0 K."]}, "run_times": {"this_property": ["r²SCAN+U single point, 81 runs (spin-polarised): from 21 s (20 atoms, 96 k-points) to 85 s (40 atoms, 48 k-points) on 16 vCPUs (AMD EPYC), summing to 75 min.", "PBEsol+U single point (20 atoms, 54 k-points, spin-polarised): 19 s on 4 vCPUs (AMD EPYC).", "PBEsol+U single point (20 atoms, 200 k-points, spin-polarised): 19 s on 16 vCPUs (AMD EPYC).", "PBEsol+U relaxation (20 atoms, 54 k-points, spin-polarised, 5 steps): 13 s on 16 vCPUs (AMD EPYC).", "PBEsol+U single point with band energies, 2 runs (20 atoms, 200 k-points, spin-polarised): 28 s (bands at 56 k-points) and 32 s (bands at 101 k-points) on 16 vCPUs (AMD EPYC).", "PBEsol+U DFPT permittivity and Born charges with their ground state (20 atoms, 72 k-points, further k-points of its own for the field's response, spin-polarised): 1.7 min on 16 vCPUs (AMD EPYC).", "phonopy, phonon spectrum and thermal properties from given force constants (20 atoms): 6 s on 4 vCPUs (AMD EPYC).", "phonopy, phonon density of states from given force constants (20 atoms): 4 s on 4 vCPUs (AMD EPYC).", "phonopy, phonon dispersion from given force constants (20 atoms): 2 s on 4 vCPUs (AMD EPYC).", "Together these used 21 vCPU-hours."]}}